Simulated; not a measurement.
{"property": "formation energy and charge levels of a defect in a 2D semiconductor or insulator", "host": "monolayer WS₂ (2H)", "formula": "WS2", "defect": "an adatom of Mn", "symbol": "Mn_ad", "series": ["Adatoms on monolayer WS₂, with what is put in changing", "Monolayers with Mn as an adatom, with the host changing"], "method": "Plane-wave PAW DFT in our DFT code, on a free-standing monolayer that repeats only in its plane, with no symmetry and no vibrations. r²SCAN+rVV10 made 123 rough relaxations in a cell of 48 sites at one k-point, from different sites, remade bonds, random moves and net spins, and from the lowest neutral shapes among 120 relaxations in the learned potential PET-MAD and in another. r²SCAN+rVV10 relaxed the lowest few at each charge in the main cell of 108 sites at Γ, and HSE06, which has no dispersion here, relaxed the lowest few of those, and each charge's shape at the next. r²SCAN+rVV10 also tried HSE06's lowest. rev-vdW-DF2 relaxed only r²SCAN+rVV10's lowest, or failing that HSE06's. Each of these three functionals has its own lattice, which is held. Forces were brought under 0.025 eV/Å. The charges from −2 to +2 were tried. The screened hybrid is a single point on HSE06's structure. It is r²SCAN with a share of exact exchange that follows the sheet's calculated screening, from 7% at short range to 100% at long range. Spin–orbit coupling is only in the values that name it, which are single points with any moment along the normal. Each listed charge's lowest state in the main cell was tested by our DFT code's search for lower electronic states. A charged cell is corrected to a lone defect by our own form of the dielectric-slab correction (after Komsa and others, Phys. Rev. X 4, 031044), with r²SCAN+rVV10's static polarisabilities and the far atoms' potentials.", "lab_check_and_known_error": "This kind missed its lab check for levels, sites and ionisation energies, and passed it for the type of doping. The levels were measured by tunnelling in Mo and W dichalcogenides on substrates, while these sheets are free, and are themselves uncertain by 0.1 to 0.35 eV. With spin–orbit shifts added, HSE06's one-electron levels missed 21 measured depths by 0.30 eV on average (14% of the gap, against a mark of 10%), mostly by being shallower, and ordered 87% of clearly different pairs rightly. Its charge transition levels missed 12 by 0.29 eV (15%), the screened hybrid's by 0.27 (14%), and both ordered only 55% rightly. HSE06 had the measured type of doping in 24 of 26 cases, and the site, shape or spin in 10 of 14, some of them measured on thicker crystals, and two hosts' ionisation energies missed by 3% on average. Before doubtful measurements were set aside those were 25 of 29, 10 of 15 and, for three hosts, 6%. No formation energy was checked against a measurement. In r²SCAN+rVV10, and mostly in Mo and W dichalcogenides, a cell about twice as large moved formation energies and levels by 0.02 eV on average (under 1% of the mean energy or gap), though a shallow carrier's can move by 0.2. In that functional VASP repeated 49 formation energies to 0.02 eV on average (0.7% of their mean size), and 99 levels to under 0.01 eV (0.3% of the gap). In 59 cases from across this kind, a search with three times the starts found an HSE06 state that was over 0.1 eV lower (4% of a typical gap) at 10 of 195 charges, by up to 0.85 eV, though at none in a Mo or W dichalcogenide.", "definitions": "A defect counts as named while its guests stay near their sites and no other atom leaves its own by most of a bond. Other defects of the same atoms, such as swaps, weren't searched in full. Charge transition levels are thermodynamic, between the lowest shapes and spins found at each charge, and include the weakly screened energy of charging a sheet in vacuum. Of the band gaps, only the screened hybrid's and G₀W₀'s have that energy too, so a level just beyond another method's edge (a negative depth) can be inside a free sheet's gap. The screened hybrid's depths can be a few tenths of an eV too large, as its gap is mostly wider than G₀W₀'s and lacks spin–orbit coupling. A substrate or a dielectric would narrow the gap, and make donors and acceptors shallower. A carrier spreads over the cell if its mean weight on the outer half of the atoms is over 60% of that on all. A charge that is only such a carrier isn't counted, and a method that doesn't hold a charge has no value for its levels. A defect that is positive at mid-gap acts as a donor, and one that is negative as an acceptor, while a neutral one may still be a deep trap. There two charges are given where a level lies within 0.1 eV, and a neutral defect's spread carrier counts as given up. The screening length is 2π times the in-plane polarisability. One-electron levels are Kohn–Sham eigenvalues above that method's valence band, aligned by the far atoms with no charge correction. They're among the ten bands on either side of the last filled one, less those that spread over the cell. Without spin or spin–orbit coupling each holds two electrons. HSE06's solid reservoirs have r²SCAN+rVV10's cells, which are scaled to its own minimum unless they hold layers, chains or molecules. In a limit that is rich in one of the host's elements, the monolayer sets the other's, and no further compound is considered. A method in which the monolayer is unstable against its elements has no such limits. Heights count from the bent sheet, and nearest atoms are in Å from the defect's middle, with z along the normal. Moments are Hirshfeld's. A small v is a vacancy.", "notes": ["The functionals differ over magnetic metals, and HSE06 suits them least, so formation energies from metallic Mn are less sure, though the levels don't rest on that. In HSE06, r²SCAN+rVV10 and rev-vdW-DF2 that metal has 4.0, 2.8 and 0.5 μB, and a cohesion of 2.3, 3.3 and 4.0 eV an atom.", "Mn_ad(0) is counted, in r²SCAN+rVV10 and the runs that start from it, with another shape. There: One Mn lies 1.71 Å beyond the sheet's outer plane of atoms, in line with a site of W along the normal, with 3 S at 2.52 (×2) and 2.54 Å and 1 W at 3.24 Å.", "Mn_ad(0) ended with other moments in rev-vdW-DF2 than it started with.", "In HSE06 the level to the charge -1 lies well inside the conduction band, and isn't listed.", "At the charge -2, r²SCAN+rVV10 didn't hold a further electron at the defect."], "host_values": {"lattice_constants_Å": {"HSE06": [3.159], "r²SCAN+rVV10": [3.17], "rev-vdW-DF2": [3.173]}, "bonds_in_HSE06_Å": {"W–S": [2.4]}, "band_gap_eV": {"HSE06": 2.36, "screened hybrid": 2.93, "r²SCAN+rVV10": 1.97, "rev-vdW-DF2": 1.86, "r²SCAN+rVV10 with spin–orbit coupling": 1.71, "G₀W₀ from r²SCAN, on HSE06's structure": 2.7}, "valence_band_from_the_vacuum_eV": {"HSE06": -6.11, "screened hybrid": -6.43, "r²SCAN+rVV10": -5.95, "rev-vdW-DF2": -5.93, "r²SCAN+rVV10 with spin–orbit coupling": -5.72}, "static_screening_length_in_r²SCAN+rVV10_Å": 37.7, "formation_energy_eV_per_formula_unit": {"HSE06": -2.74, "r²SCAN+rVV10": -2.55, "rev-vdW-DF2": -2.49}}, "formation_energy_when_neutral_eV": {"caution": "Some of these results are doubtful; see the notes after them.", "from α-Mn": {"HSE06": 2.16, "r²SCAN+rVV10": 2.64, "rev-vdW-DF2": 3.37}, "notes_on_the_results": {"caution": ["At the charge 0, r²SCAN+rVV10 has another shape or spin than HSE06, and rev-vdW-DF2 starts from that."]}}, "energy_released_as_the_free_neutral_atom_joins_the_sheet_eV": {"HSE06": 0.09, "r²SCAN+rVV10": 0.69, "rev-vdW-DF2": 0.64}, "charge_with_the_Fermi_level_at_mid_gap": {"HSE06": "+1", "screened hybrid": "+1", "r²SCAN+rVV10": "+1", "rev-vdW-DF2": "+1 or 0"}, "charges_stable_within_the_gap": {"HSE06": [1, 0], "screened hybrid": [1, 0]}, "charge_transition_levels": [{"transition": "(+2/+1)", "from_the_vacuum_eV": {"HSE06": -6.62, "screened hybrid": -6.68, "r²SCAN+rVV10": -6.61, "rev-vdW-DF2": -6.44, "r²SCAN+rVV10 with spin–orbit coupling": -6.6}, "above_the_valence_band_eV": {"HSE06": -0.51, "screened hybrid": -0.25, "r²SCAN+rVV10": -0.66, "rev-vdW-DF2": -0.51, "r²SCAN+rVV10 with spin–orbit coupling": -0.88}, "below_the_conduction_band_eV": {"HSE06": 2.87, "screened hybrid": 3.18, "r²SCAN+rVV10": 2.63, "rev-vdW-DF2": 2.38, "r²SCAN+rVV10 with spin–orbit coupling": 2.59}}, {"transition": "(+1/0)", "caution": "Some of these results are doubtful; see the notes after them.", "from_the_vacuum_eV": {"HSE06": -4.47, "screened hybrid": -4.29, "r²SCAN+rVV10": -4.5, "rev-vdW-DF2": -4.92, "r²SCAN+rVV10 with spin–orbit coupling": -4.53}, "above_the_valence_band_eV": {"HSE06": 1.64, "screened hybrid": 2.15, "r²SCAN+rVV10": 1.45, "rev-vdW-DF2": 1.01, "r²SCAN+rVV10 with spin–orbit coupling": 1.19}, "below_the_conduction_band_eV": {"HSE06": 0.72, "screened hybrid": 0.78, "r²SCAN+rVV10": 0.52, "rev-vdW-DF2": 0.85, "r²SCAN+rVV10 with spin–orbit coupling": 0.52}, "notes_on_the_results": {"caution": ["At the charge 0, r²SCAN+rVV10 has another shape or spin than HSE06, and rev-vdW-DF2 starts from that."]}}], "agreement_of_the_methods": "HSE06, r²SCAN+rVV10 and rev-vdW-DF2 agree on the sign of the formation energy from the elements, and span 1.21 eV, or 36% of the largest. HSE06, screened hybrid, r²SCAN+rVV10 and rev-vdW-DF2 agree on its charge at mid-gap, though a level lies close to there. From the vacuum, the 4 functionals' (+2/+1) levels span 0.24 eV, or 10% of HSE06's gap. From the vacuum, the 4 functionals' (+1/0) levels span 0.63 eV, or 27% of HSE06's gap.", "states": [{"charge": 2, "method": "HSE06", "net_spin_μB": 5, "structure": "One Mn lies 1.50 Å beyond the sheet's outer plane of atoms, in line with a site of W along the normal, with 3 S at 2.40 Å and 1 W at 3.05 Å.", "largest_moments_μB": ["Mn 4.66", "S 0.06", "S 0.06", "S 0.06"], "Bader_charges_e": ["Mn +1.29"], "one_electron_levels_in_the_gap_eV": {"HSE06": ["1.02: up, empty, 56% on Mn, 25% on S, 19% on W", "1.69 (×3): down, empty, 54% on Mn, 24% on S, 21% on W", "1.86 (×2): down, empty, 49% on Mn, 27% on W, 24% on S"], "r²SCAN+rVV10 with spin–orbit coupling": ["0.53: empty", "0.67: empty", "0.71: empty", "0.91: empty", "0.97 (×2): empty", "1.62 (×2): empty", "1.70: empty"]}, "charge_correction_eV": 3.59, "nearest_atoms": ["Mn 0.00 0.00 3.09", "S 0.00 1.88 1.60", "S 1.63 -0.94 1.60", "S -1.63 -0.94 1.60", "W 0.00 0.00 0.04"], "next_states_found": [{"higher_by_eV": {"HSE06": 0.21}, "net_spin_μB": 5, "structure": "One Mn lies 1.51 Å beyond the sheet's outer plane of atoms, in a hollow, with 3 S at 2.39 Å and 3 W at 3.57 Å."}]}, {"charge": 1, "method": "HSE06", "net_spin_μB": 6, "structure": "One Mn lies 1.89 Å beyond the sheet's outer plane of atoms, in line with a site of W along the normal, with 3 S at 2.64 Å and 1 W at 3.44 Å.", "largest_moments_μB": ["Mn 5.54", "S 0.07", "S 0.07", "S 0.07"], "Bader_charges_e": ["Mn +0.85"], "one_electron_levels_in_the_gap_eV": {"HSE06": ["0.45: up, filled, 58% on Mn, 23% on S, 18% on W", "2.20: down, empty, 41% on W, 37% on S, 21% on Mn"], "r²SCAN+rVV10 with spin–orbit coupling": ["0.28: filled", "1.52: empty", "1.59 (×2): empty", "1.70: empty"]}, "charge_correction_eV": 0.9, "nearest_atoms": ["Mn 0.00 0.00 3.47", "S 0.00 1.85 1.58", "S 1.60 -0.93 1.58", "S -1.60 -0.93 1.58", "W 0.00 0.00 0.03"], "next_states_found": [{"higher_by_eV": {"HSE06": 0.14}, "net_spin_μB": 6, "structure": "One Mn lies 1.98 Å beyond the sheet's outer plane of atoms, in a hollow, with 3 S at 2.69 Å."}]}, {"charge": 0, "method": "HSE06", "net_spin_μB": 5, "structure": "One Mn lies 2.51 Å beyond the sheet's outer plane of atoms, in line with a site of W along the normal, with 3 S at 3.09 Å and 1 W at 4.05 Å.", "largest_moments_μB": ["Mn 5.13"], "Bader_charges_e": ["Mn +0.34"], "one_electron_levels_in_the_gap_eV": {"HSE06": ["0.65: up, filled, 68% on Mn, 19% on S, 13% on W", "1.70: down, filled, 58% on Mn, 24% on S, 17% on W"], "r²SCAN+rVV10 with spin–orbit coupling": ["0.57: filled", "1.56: filled"]}, "nearest_atoms": ["Mn 0.00 0.00 4.08", "S 0.00 1.83 1.58", "S -1.58 -0.91 1.58", "S 1.58 -0.91 1.58", "W 0.00 0.00 0.03"], "next_states_found": [{"higher_by_eV": {"HSE06": 0.02}, "net_spin_μB": 5, "structure": "One Mn lies 2.78 Å beyond the sheet's outer plane of atoms, in a hollow, with 3 S at 3.32 Å. No covalent bond's length joins the Mn to the sheet."}, {"higher_by_eV": {"HSE06": 0.81}, "net_spin_μB": 3, "structure": "One Mn lies 1.27 Å beyond the sheet's outer plane of atoms, in line with a site of W along the normal, with 3 S at 2.28 (×2) and 2.30 Å and 1 W at 2.77 Å. Its moments are opposed (a broken-symmetry state), so this isn't a true gap between multiplets."}]}], "lowest_neutral_shapes_of_the_search": [{"method": "r²SCAN+rVV10, roughly, in the small cell", "above_the_lowest_eV": 0.0, "net_spin_μB": 5, "structure": "One Mn lies 1.71 Å beyond the sheet's outer plane of atoms, in line with a site of W along the normal, with 3 S at 2.48 (×2) and 2.57 Å and 1 W at 3.26 Å."}, {"method": "r²SCAN+rVV10, roughly, in the small cell", "above_the_lowest_eV": 0.09, "net_spin_μB": 5, "structure": "One Mn lies 2.00 Å beyond the sheet's outer plane of atoms, in a hollow, with 3 S at 2.67 Å."}, {"method": "r²SCAN+rVV10, roughly, in the small cell", "above_the_lowest_eV": 0.28, "net_spin_μB": 3, "structure": "One Mn lies 1.11 Å beyond the sheet's outer plane of atoms, in line with a site of W along the normal, with 3 S at 2.21 (×2) and 2.23 Å and 1 W at 2.63 Å."}, {"method": "r²SCAN+rVV10, roughly, in the small cell", "above_the_lowest_eV": 0.41, "net_spin_μB": 3, "structure": "One Mn lies 1.02 Å beyond the sheet's outer plane of atoms, in a hollow, with 3 S at 2.17 Å and 3 W at 3.15 Å."}], "run_times": ["r²SCAN+rVV10 single point in our DFT code (48 atoms): 13 s on 4 vCPUs (AMD EPYC).", "r²SCAN+rVV10 rough relaxations of the search, up to eight in turn, in our DFT code, 19 runs (49 atoms): 160 to 3,446 s each on 4 vCPUs (AMD EPYC 9755).", "relaxations with a learned potential, and not DFT (49 atoms): 4 s on one shared H100.", "relaxations with the learned potential PET-MAD, and not DFT (49 atoms): 87 s on 16 vCPUs (Intel Xeon).", "r²SCAN+rVV10 single point in our DFT code, 5 runs (108 to 109 atoms): 21 to 143 s each on 16 vCPUs (AMD EPYC, AMD EPYC 9755, Intel Xeon 6975P-C).", "r²SCAN+rVV10 relaxation in our DFT code, 18 runs (109 atoms): 116 to 311 s each on 16 vCPUs (AMD EPYC 9755, Intel Xeon 6975P-C).", "HSE06 single point in our DFT code (108 atoms): 15 s on one H200.", "HSE06 relaxation in our DFT code, 15 runs (109 atoms): 14 to 32 s each on one H100.", "HSE06 search for a lower electronic state in our DFT code, 4 runs (109 atoms): 31 to 39 s each on one H100.", "r²SCAN+rVV10 search for a lower electronic state in our DFT code, 3 runs (109 atoms): 276 to 383 s each on 16 vCPUs (AMD EPYC 9755, Intel Xeon 6975P-C).", "screened hybrid single point in our DFT code (108 atoms): 20 s on one H200.", "screened hybrid single point with a search for a lower electronic state in our DFT code, 3 runs (109 atoms): 57 to 86 s each on one H100.", "rev-vdW-DF2 single point in our DFT code (108 atoms): 19 s on 16 vCPUs (AMD EPYC).", "rev-vdW-DF2 relaxation with a search for a lower electronic state in our DFT code, 3 runs (109 atoms): 184 to 496 s each on 16 vCPUs (AMD EPYC 9755, Intel Xeon Platinum 8259CL).", "r²SCAN+rVV10 spin–orbit single point in our DFT code (108 atoms): 9 s on one H200.", "r²SCAN+rVV10 spin–orbit single point with a search for a lower electronic state in our DFT code, 3 runs (109 atoms): 32 s each on one H100."]}